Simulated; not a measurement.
{"formula": "CuGaCrSe4", "space_group": "P4_122", "property": "electric field gradients and quadrupole couplings", "method": {"name": "r²SCAN", "program": "dft", "known_error": "In our tests on 74 crystals, none a known magnet or with a U, 83 quadrupole couplings lay typically 10% from the measured ones, but small ones can be far off, and in four salts with nearly degenerate d orbitals Fe's Mössbauer splittings were mostly 1.6 to 3 times too large."}, "notes": ["The gradients are for atoms at rest. Vzz is the tensor's principal value of largest size. A coupling is the size of eQVzz/h, for the isotope's tabulated quadrupole moment Q (Stone, IAEA, INDC(NDS)-0833, 2021). A site's number counts its element's sites in the structure's order.", "The gradients are those of the magnetic state, whose order, uneven filling of the orbitals or slight distortion can give a site a gradient or an asymmetry that the structure's symmetry forbids. Where it makes a site's atoms differ, the largest is given. An NQR line leaves out the hyperfine field of that order, which would split it.", "The remaining notes are on the crystal's structure and ground state.", "Without a U, r²SCAN can turn an insulating sulfide or selenide with moments into a metal, as r²SCAN did GaV₄S₈ in our tests, though most such metals had no gap in HSE06 either.", "r²SCAN can give a metal moments that are too large, or that the real one lacks, and can choose the wrong order."], "caution": "Some of these results are doubtful; see the notes after them.", "values": {"sites": {"Cu": {"Vzz_1e21_V_per_m2": -0.52, "asymmetry": 0.63, "Vzz_axis": "at 35° to its shortest bond (to Se)", "isotope": "63Cu", "quadrupole_coupling_size_MHz": 2.75, "highest_NQR_line_MHz": 1.46}, "Ga": {"Vzz_1e21_V_per_m2": -0.27, "asymmetry": 0.23, "isotope": "69Ga", "quadrupole_coupling_size_MHz": 1.1, "highest_NQR_line_MHz": 0.556}, "Cr": {"Vzz_1e21_V_per_m2": -0.48, "asymmetry": 0.02, "isotope": "53Cr", "quadrupole_coupling_size_MHz": 1.73, "highest_NQR_line_MHz": 0.867}, "Se1": {"Vzz_1e21_V_per_m2": -4.59, "asymmetry": 0.3}, "Se2": {"Vzz_1e21_V_per_m2": 4.58, "asymmetry": 0.81}}}, "structure": {"cell": {"a": 7.414, "c": 10.466}, "sites": [["Cu", "4c", 0.2493, 0.2493, 0.375], ["Ga", "4a", 0, 0.2489, 0], ["Cr", "4b", 0.5, 0.2542, 0], ["Se", "8d", 0.0164, 0.2563, 0.7537], ["Se", "8d", 0.2551, 0.4897, 0.9912]], "relaxed_in": "r²SCAN", "starting_structure": "a calculated one from the Open Quantum Materials Database"}, "ground_state": {"method": "r²SCAN", "program": "dft", "energy_above_hull_meV_per_atom": 84, "magnetic_order": "ferromagnetic", "kind_of_order_is_decided_in_this_method": false}, "notes_on_the_results": {"notes": ["At Cu, a coarser mesh of k-points changes the gradient by 11%.", "By Löwdin's projections, Cu's d orbitals hold 9.69 electrons, and dxy + dx²−y² − (dxz + dyz)/2 − dz² is 0.00, with z along the axis of Vzz. These counts move charge from anions to cations, so they compare only between sites with like neighbours, and to about 0.03 electron. A positive imbalance makes Vzz more positive, but uneven p orbitals, which aren't counted, often outweigh it.", "At Ga, Cr, Se1 and Se2, a coarser mesh of k-points may change the gradient by up to a quarter, or by 0.04 × 10²¹ V/m² where it is small.", "Where the asymmetry is near 1, Vzz's sign and axis say little.", "The remaining notes are on the crystal's structure and ground state.", "The magnetic order is undecided, since the lowest states are too close to rank with confidence.", "The ground state's Fermi level lies about 0.5 eV below a gap of about 0.9 eV, with 4 holes between them for every 28 atoms."]}, "run_times": {"this_property": ["r²SCAN single point with electric field gradients, 2 runs (28 atoms, spin-polarised): 1.9 min (96 k-points) and 5.5 min (245 k-points) on 16 vCPUs.", "r²SCAN single point (28 atoms, 192 k-points, spin-polarised): 6.5 min on 16 vCPUs (Intel Xeon).", "Together these used 3.7 vCPU-hours."]}}